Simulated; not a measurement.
{"formula": "CaAg3Ga2", "space_group": "Cmmm", "property": "orbital make-up of the electronic states", "method": {"name": "r²SCAN, with Löwdin's projections of the states", "program": "our DFT code", "known_error": "In our tests on 61 crystals, our DFT code and VASP agreed within 0.05 eV on a centre and 1 point on a share nine times in ten, but another choice of orbitals often changes a share by 10 to 60% of itself, and typically moves a centre by 0.1 eV, or by 0.3 for an early metal's d and 0.7 for a metal's p."}, "notes": ["Our DFT code projects the states on free atoms' orbitals, made orthogonal by Löwdin's method, and our own script averages over energy, so counts and shares are approximate.", "A shell's centre is the mean energy of the middle 80% of its filled states, over all its element's atoms, and its marks are the means around their 10% and 90% points. Its count includes its share of the bonds, so a formally empty shell has one too.", "Energies are from the Fermi level, and states are counted down to −12 eV, or −17 for Ga 4s and Ga 4p. A shell may have gaps between its marks, so its centre is a mean and needn't be a level. Weight in a distant band can pull a mark far out, and the centre too.", "Densities of states are of both spins, and are converged to about 5%, except beside narrow peaks and in dips. Those at the Fermi level are averaged over about 0.1 eV, so beside a steep edge they take in its tail.", "The rest of the states lies in shells that aren't named, such as most elements' outer s, or in no orbital, as between the atoms. Most metals' empty p shells aren't projected on, so their neighbours' counts and shares take in part of that weight.", "The empty d shell of Ca is projected on for the shares, and not for the counts.", "The d shell of Ca is wide enough to take in part of the neighbours' states, so its weight at the Fermi level can be too high."], "structure": {"cell": {"a": 5.321, "b": 9.716, "c": 4.521}, "sites": [["Ca", "2a", 0, 0, 0], ["Ag", "2c", 0.5, 0, 0.5], ["Ag", "4i", 0, 0.3223, 0], ["Ga", "4f", 0.25, 0.25, 0.5]], "relaxed_in": "r²SCAN", "starting_structure": "a calculated one, made by putting other elements into a structure from the Materials Project or the Crystallography Open Database and relaxing it with the learned potential PET-OMat"}, "values": {"filled_shells": {"Ag 4d": {"electrons_per_atom": 9.8, "centre_eV": -5.31, "lower_mark_eV": -6.3, "upper_mark_eV": -4.2}, "Ga 4s": {"electrons_per_atom": 1.3, "centre_eV": -6.74, "lower_mark_eV": -9.4, "upper_mark_eV": -1.8}, "Ga 4p": {"electrons_per_atom": 2.8, "centre_eV": -3.1, "lower_mark_eV": -7.2, "upper_mark_eV": -0.5}}, "states_at_the_fermi_level_per_eV_per_atom": 0.33, "mean_states_per_eV_per_atom_in_ranges_from_the_fermi_level": {"−1.5 to 0 eV": 0.37, "−0.3 to 0 eV": 0.36, "0 to 0.3 eV": 0.32, "0 to 1.5 eV": 0.3}, "shares_at_the_fermi_level_percent": {"Ga 4p": 42, "Ca 3d": 21, "Ag 4d": 8, "Ga 4s": 7, "the rest": 22}, "states_at_the_fermi_level_per_eV_per_atom_of_its_element": {"Ca 3d": 0.43, "Ag 4d": 0.053, "Ga 4s": 0.069, "Ga 4p": 0.42}}, "ground_state": {"method": "r²SCAN", "program": "our DFT code", "energy_above_hull_meV_per_atom": 47, "magnetic_order": "none"}, "notes_on_the_results": {"notes": ["Within 1.5 eV of the Fermi level the density of states, per eV and atom and averaged over about 0.1 eV, is highest (0.41) at −0.85 eV. Within 1.5 eV of the Fermi level it is lowest (0.26) at the upper end of that range."]}, "run_times": {"this_property": ["Our DFT code, r²SCAN single point with density of states, 2 runs (6 atoms, 8×8×8 k-mesh, 2,940-point k-mesh for the density of states): 17 to 19 s each on 16 vCPUs (AMD EPYC).", "Of these, the runs added for the analysis of the shells (methods run: r²SCAN) used 4.5 vCPU-minutes.", "Of these, the runs added for the analysis of the Fermi level (methods run: r²SCAN) used 5.1 vCPU-minutes.", "A calculation may also rest on runs that weren't added for it."]}}